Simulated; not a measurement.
{"formula": "Li2NbF6", "space_group": "P-31m", "property": "electric field gradients and quadrupole couplings", "method": {"name": "r²SCAN", "program": "dft", "known_error": "In our tests on 74 crystals, none a known magnet or with a U, 83 quadrupole couplings lay typically 10% from the measured ones, but small ones can be far off, and in four salts with nearly degenerate d orbitals Fe's Mössbauer splittings were mostly 1.6 to 3 times too large."}, "notes": ["The gradients are for atoms at rest. Vzz is the tensor's principal value of largest size. A coupling is the size of eQVzz/h, for the isotope's tabulated quadrupole moment Q (Stone, IAEA, INDC(NDS)-0833, 2021).", "The remaining notes are on the crystal's structure and ground state.", "r²SCAN can choose the wrong magnetic order, or give one to a crystal that really has none."], "caution": "The crystal's structure or ground state is in some doubt; see the notes after the results.", "structure": {"cell": {"a": 4.914, "c": 4.628}, "sites": [["Li", "2c", "1/3", "2/3", 0], ["Nb", "1b", 0, 0, 0.5], ["F", "6k", 0.3251, 0, 0.2429]], "relaxed_in": "r²SCAN", "starting_structure": "a measured one from the Crystallography Open Database"}, "values": {"sites": {"Li": {"Vzz_1e21_V_per_m2": -0.042, "asymmetry": 0.73, "isotope": "7Li", "quadrupole_coupling_size_MHz": 0.041, "highest_NQR_line_MHz": 0.022}, "Nb": {"Vzz_1e21_V_per_m2": 14.2, "asymmetry": 0.09, "Vzz_axis": "at 43° to its shortest bond (to F)", "isotope": "93Nb", "quadrupole_coupling_size_MHz": 110, "highest_NQR_line_MHz": 18.3}, "F": {"Vzz_1e21_V_per_m2": 6.57, "asymmetry": 0.35}}}, "ground_state": {"method": "r²SCAN", "program": "dft", "energy_above_hull_meV_per_atom": 2, "magnetic_order": "antiferromagnetic", "kind_of_order_is_decided_in_this_method": false}, "notes_on_the_results": {"notes": ["By Löwdin's projections, Nb's d orbitals hold 2.86 electrons, and dxy + dx²−y² − (dxz + dyz)/2 − dz² is +0.69, with z along the axis of Vzz. These counts move charge from anions to cations, so they compare only between sites with like neighbours, and to about 0.03 electron. A positive imbalance makes Vzz more positive, but uneven p orbitals, which aren't counted, often outweigh it.", "The gradients are those of the magnetic state, whose order, uneven filling of the orbitals or slight distortion can give a site a gradient or an asymmetry that the structure's symmetry forbids. Where it makes a site's atoms differ, the largest is given. Vzz runs from +5.69 to +6.57 at F. An NQR line leaves out the hyperfine field of that order, which would split it.", "The remaining notes are on the crystal's structure and ground state.", "The magnetic order is undecided, since the lowest states are too close to rank with confidence.", "In its magnetic order, a distortion strains the crystal by up to 1.5% and shifts atoms by up to 0.02 Å, which is averaged out in the structure that is given.", "Without a U, the gap in r²SCAN of a compound with moments on an open d shell can be several times too narrow."]}, "run_times": {"this_property": ["r²SCAN single point with electric field gradients (36 atoms, 128 k-points, spin-polarised): 28 s on 16 vCPUs (AMD EPYC).", "r²SCAN single point (36 atoms, 128 k-points, spin-polarised): 39 s on 16 vCPUs (AMD EPYC).", "Together these used 18 vCPU-minutes."]}}